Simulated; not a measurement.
{"formula": "La2CoPdO6", "space_group": "P2_1/c", "property": "magnetic ground state among collinear orders", "method": {"name": "r²SCAN+U (U = 2.3 eV on Co)", "program": "dft", "known_error": "On oxides and halides with a U in our tests, it told rightly whether a magnet has a net moment or is an antiferromagnet in 158 of 184, missed measured ordered moments by 0.3 μB on average, and gave an order to 10 of 11 that really have none. Its competing phases and elements may have used one too. Put on one zero, their energies agreed within 0.13 meV per atom in nine of ten, but about one magnetic run in fifty ended in another state."}, "notes": ["The moments are spins alone, and a site's is that within a sphere whose radius is about 0.4 of its atom's shortest bond.", "In our tests on oxides, the gap in r²SCAN with a U missed measured ones by 0.5 eV on average, and was about as often too wide as too narrow."], "caution": "Some of these results are doubtful; see the notes after them.", "structure": {"cell": {"a": 5.567, "b": 5.666, "c": 9.663, "beta": 125.21}, "sites": [["La", "4e", 0.24, 0.0439, 0.7501], ["Co", "2a", 0, 0, 0], ["Pd", "2d", 0.5, 0, 0.5], ["O", "4e", 0.1654, 0.2054, 0.4561], ["O", "4e", 0.2484, 0.7121, 0.4537], ["O", "4e", 0.336, 0.0214, 0.2518]], "relaxed_in": "r²SCAN+U (U = 2.3 eV on Co)", "starting_structure": "a calculated one from the Alexandria database"}, "values": {"magnetic_order": "antiferromagnetic", "kind_of_order_is_decided_in_this_method": true, "net_moment_μB_per_formula_unit": 0.0, "site_moments_μB": {"Co": [2.51, -2.51]}, "list_of_orders": [{"order": "the ground state's order (spins opposed in all of the Co–Co pairs at 5.57 Å, half at 5.60 Å and none at 5.67 Å)", "energy_meV_per_magnetic_atom": -11.8}, {"order": "spins opposed in none of the Co–Co pairs at 5.57 Å, half at 5.60 Å and all at 5.67 Å", "energy_meV_per_magnetic_atom": -8.2}, {"order": "spins opposed in none of the Co–Co pairs at 5.57 Å, half at 5.60 Å and none at 5.67 Å", "energy_meV_per_magnetic_atom": -2.2}, {"order": "spins opposed in all of the Co–Co pairs at 5.57 Å, half at 5.60 Å and all at 5.67 Å", "energy_meV_per_magnetic_atom": -1.6}, {"order": "parallel spins", "energy_meV_per_magnetic_atom": 0}]}, "ground_state": {"method": "r²SCAN+U", "program": "dft", "energy_above_hull_meV_per_atom": 0}, "notes_on_the_results": {"notes": ["By their coarse meshes of k-points, the list's energies can be several meV off.", "Spins are opposed in all of the Co–Co pairs at 5.57 Å and in half at 5.60 Å. The spins form alternating (1 0 −2) layers, 4.6 Å apart.", "This is the lowest state found from nine collinear starts. The list's distances and energies, per Co, are from rougher runs with fewer k-points, on the structure relaxed from parallel spins. With the full k-points, and relaxed only where that promised a gain, this state lies 10.9 meV per Co below parallel spins. Relaxing this order promised next to no gain, so its structure is the one to which the parallel start relaxed. The list leaves out further states, from 0.0 up.", "The electrons with a U may settle in several states, and this is the lowest that a search found in this cell."]}}